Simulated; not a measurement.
{"formula": "LaY2SnC", "space_group": "P4/mmm", "property": "orbital make-up of the electronic states", "method": {"name": "r²SCAN, with Löwdin's projections of the states", "program": "our DFT code", "known_error": "In our tests on 61 crystals, our DFT code and VASP agreed within 0.05 eV on a centre and 1 point on a share nine times in ten, but another choice of orbitals often changes a share by 10 to 60% of itself, and typically moves a centre by 0.1 eV, or by 0.3 for an early metal's d and 0.7 for a metal's p."}, "notes": ["Our DFT code projects the states on free atoms' orbitals, made orthogonal by Löwdin's method, and our own script averages over energy, so counts and shares are approximate.", "A shell's centre is the mean energy of the middle 80% of its filled states, over all its element's atoms, and its marks are the means around their 10% and 90% points. Its count includes its share of the bonds, so a formally empty shell has one too.", "Energies are from the Fermi level, and states are counted down to −12 eV, or −17 for La 5d, Y 4d, Sn 5s, Sn 5p and C 2p. A shell may have gaps between its marks, so its centre is a mean and needn't be a level. Weight in a distant band can pull a mark far out, and the centre too.", "Densities of states are of both spins, and are converged to about 5%, except beside narrow peaks and in dips. Those at the Fermi level are averaged over about 0.1 eV, so beside a steep edge they take in its tail.", "The rest of the states lies in shells that aren't named, such as most elements' outer s, or in no orbital, as between the atoms. Most metals' empty p shells aren't projected on, so their neighbours' counts and shares take in part of that weight.", "The d shells of La and Y are wide enough to take in part of the neighbours' states, so their weight in the filled states and at the Fermi level can be too high.", "The f shell of La is empty in the free atom, so its count is mixed in from other states, and its weight in the filled states and at the Fermi level depends much on the projection.", "These states are calculated without spin–orbit coupling, which would split Sn 5p."], "values": {"filled_shells": {"La 5d": {"electrons_per_atom": 2.2, "centre_eV": null, "lower_mark_eV": null, "upper_mark_eV": -0.6}, "La 4f": {"electrons_per_atom": 0.2, "centre_eV": -1.87, "lower_mark_eV": -5.1, "upper_mark_eV": -0.6}, "Y 4d": {"electrons_per_atom": 1.9, "centre_eV": null, "lower_mark_eV": null, "upper_mark_eV": -0.4}, "Sn 5s": {"electrons_per_atom": 1.4, "centre_eV": -7.49, "lower_mark_eV": -7.8, "upper_mark_eV": -7.0}, "Sn 5p": {"electrons_per_atom": 3.1, "centre_eV": -2.2, "lower_mark_eV": -3.4, "upper_mark_eV": -1.6}, "C 2p": {"electrons_per_atom": 3.3, "centre_eV": -2.31, "lower_mark_eV": -3.6, "upper_mark_eV": -1.2}}, "states_at_the_fermi_level_per_eV_per_atom": 0.46, "mean_states_per_eV_per_atom_in_ranges_from_the_fermi_level": {"−1.5 to 0 eV": 0.31, "−0.3 to 0 eV": 0.39, "0 to 0.3 eV": 0.55, "0 to 1.5 eV": 0.91}, "shares_at_the_fermi_level_percent": {"Y 4d": 58, "La 5d": 28, "C 2p": 3, "La 4f": 3, "Sn 5p": 3, "the rest": 5}, "states_at_the_fermi_level_per_eV_per_atom_of_its_element": {"La 5d": 0.66, "La 4f": 0.064, "Y 4d": 0.67, "Sn 5s": 0.012, "Sn 5p": 0.062, "C 2p": 0.075}}, "structure": {"cell": {"a": 4.934, "c": 5.178}, "sites": [["La", "1a", 0, 0, 0], ["Y", "2e", 0, 0.5, 0.5], ["Sn", "1c", 0.5, 0.5, 0], ["C", "1b", 0, 0, 0.5]], "relaxed_in": "r²SCAN", "starting_structure": "a calculated one from the Alexandria database"}, "ground_state": {"method": "r²SCAN", "program": "our DFT code", "energy_above_hull_meV_per_atom": 43, "magnetic_order": "none"}, "notes_on_the_results": {"notes": ["Part of La 5d lies far down, among the s bands, which pull its lower mark down to −7.1 eV, and can pull its centre too, which comes out at −2.46 eV, so neither is given as a value.", "Part of Y 4d lies far down, among the s bands, which pull its lower mark down to −6.9 eV, and can pull its centre too, which comes out at −2.29 eV, so neither is given as a value.", "Within 1.5 eV of the Fermi level the density of states, per eV and atom and averaged over about 0.1 eV, is highest (1.54) at +1.20 eV. Within 1.5 eV of the Fermi level it is lowest (0.13) at −0.70 eV."]}, "run_times": {"this_property": ["Our DFT code, r²SCAN single point with density of states (5 atoms, 7×7×7 k-mesh, 13×13×13 k-mesh for the density of states): 26 s on 4 vCPUs (AMD EPYC)."]}}